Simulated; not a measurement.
{"formula": "Hf4NbC5", "space_group": "R-3m", "property": "electric field gradients and quadrupole couplings", "method": {"name": "r²SCAN", "program": "dft", "known_error": "In our tests on 74 crystals, 83 quadrupole couplings of various elements lay typically 10% from the measured ones, and within 25% four times in five, though small ones can be far off."}, "notes": ["The gradients are for atoms at rest. Vzz is the tensor's principal value of largest size. A coupling is the size of eQVzz/h, for the isotope's tabulated quadrupole moment Q (Stone, IAEA, INDC(NDS)-0833, 2021). A site's number counts its element's sites in the structure's order.", "Spin–orbit coupling is left out, which can move the gradients at and beside Hf. In our tests it moved some heavy elements' by next to nothing, and Bi's in Bi₂Se₃ by over half.", "The remaining notes are on the crystal's structure and ground state.", "Another structure of this formula, one from Alexandria in space group I4/m, lies 5 meV per atom below the crystal."], "values": {"sites": {"Hf1": {"Vzz_1e21_V_per_m2": 0.14, "asymmetry": 0.0, "isotope": "177Hf", "quadrupole_coupling_size_MHz": 11.1, "highest_NQR_line_MHz": 2.38}, "Hf2": {"Vzz_1e21_V_per_m2": 2.08, "asymmetry": 0.0, "isotope": "177Hf", "quadrupole_coupling_size_MHz": 169, "highest_NQR_line_MHz": 36.3}, "Nb": {"Vzz_1e21_V_per_m2": -3.0, "asymmetry": 0.0, "Vzz_axis": "along c", "isotope": "93Nb", "quadrupole_coupling_size_MHz": 23.2, "highest_NQR_line_MHz": 3.87}, "C1": {"Vzz_1e21_V_per_m2": 0.07, "asymmetry": 0.0}, "C2": {"Vzz_1e21_V_per_m2": 0.08, "asymmetry": 0.0}, "C3": {"Vzz_1e21_V_per_m2": -0.27, "asymmetry": 0.0}}}, "structure": {"cell": {"a": 3.256, "c": 39.907}, "sites": [["Hf", "6c", 0, 0, 0.2003], ["Hf", "6c", 0, 0, 0.3992], ["Nb", "3a", 0, 0, 0], ["C", "3b", 0, 0, 0.5], ["C", "6c", 0, 0, 0.0992], ["C", "6c", 0, 0, 0.3015]], "relaxed_in": "r²SCAN", "starting_structure": "a calculated one, made by putting other elements into a structure from the Materials Project or the Crystallography Open Database and relaxing it with the learned potential PET-OMat"}, "ground_state": {"method": "r²SCAN", "program": "dft", "energy_above_hull_meV_per_atom": 7, "magnetic_order": "none"}, "notes_on_the_results": {"notes": ["By Löwdin's projections, Nb's d orbitals hold 3.83 electrons, and dxy + dx²−y² − (dxz + dyz)/2 − dz² is −0.06, with z along the axis of Vzz. These counts move charge from anions to cations, so they compare only between sites with like neighbours, and to about 0.03 electron. A positive imbalance makes Vzz more positive, but uneven p orbitals, which aren't counted, often outweigh it.", "At Hf1, Hf2, C1, C2 and C3, a coarser mesh of k-points may change the gradient by up to a quarter, or by 0.04 × 10²¹ V/m² where it is small."]}, "run_times": {"this_property": ["r²SCAN single point with electric field gradients, 2 runs (10 atoms): 7 s (1,600 k-points) and 14 s (3,125 k-points) on 16 vCPUs (AMD EPYC).", "r²SCAN single point (10 atoms, 675 k-points): 14 s on 4 vCPUs (AMD EPYC).", "Together these used 6.5 vCPU-minutes."]}}